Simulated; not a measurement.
{"formula": "MoO2", "space_group": "P2_1/c", "property": "surface energy and work function", "of": {"face": "(0 1 0)", "termination": "O, with O at 0.10 Å and 2 Mo at 1.06 Å beneath it as cut"}, "method": {"name": "r²SCAN on a slab", "program": "dft", "known_error": "In our r²SCAN tests, work functions were 0.2 eV too low on average and up to 0.7 (37 faces of 16 crystals), and five elements' mean surface energies within 21% of measurement; compounds' are untested."}, "notes": ["The surface stress is rough: in our test on one face of a metal, it went from 0.8 to 1.9 N/m with the mesh and the thickness.", "The cut breaks 14.8 Mo–O (1.97 to 1.98 Å) bonds per nm², for the two new faces together.", "In r²SCAN+U (U = 2.7 eV on Mo) the crystal is a metal. Here it's relaxed and cut without the U, since our slabs can't be started from the orbitals that it fills with one. The slab's d or f electrons may still have settled in other orbitals than the crystal's, which isn't checked directly.", "The slab's atoms weren't shaken in DFT, so any distortion that orders the orbitals at the face may have been missed. In our tests with a U on six faces whose ions have a choice of orbitals, shaking lowered two surface energies, by 12 and 23%.", "The slab is bare and stoichiometric. A learned potential (PET-OMat) chose its cut and starting positions, from which r²SCAN relaxed it. A reconstruction may have been missed, and no other thickness was tried."], "values": {"surface_energy_J_per_m2": 1.68, "work_function_eV": 6.12, "tensile_surface_stress_averaged_over_directions_N_per_m": -0.1, "outer_atoms_move_out_from_slab_middle_A": {"O": 0.15}}, "measured": ["Measured on MoO2 (P21/c): work function 5.9 eV (photoemission spectroscopy)."], "structure": {"cell": {"a": 5.536, "b": 4.873, "c": 5.636, "beta": 120.22}, "sites": [["Mo", "4e", 0.2297, 0.008, 0.213], ["O", "4e", 0.1123, 0.7177, 0.3771], ["O", "4e", 0.39, 0.1969, 0.5922]], "relaxed_in": "r²SCAN", "starting_structure": "a calculated one from the Materials Project", "slab": {"atoms": 36, "thickness_A": 14.6, "surface_cell": {"a": 5.54, "b": 5.64, "gamma": 120.2}}}, "ground_state": {"method": "r²SCAN", "program": "dft", "energy_above_hull_meV_per_atom": 0, "magnetic_order": "none"}, "run_times": {"this_property": ["The learned potential PET-OMat, first guess at the structure, which DFT may not use (12 atoms): 7 s on 4 vCPUs (AMD EPYC).", "The learned potential PET-OMat, screening and relaxations of candidate slabs, 2 runs (at most 112 atoms): 4.0 min (1 face) and 4.7 min (13 faces) on 16 vCPUs.", "r²SCAN relaxation in a fixed cell, 2 runs (cell with vacuum): 11 min (36 atoms, 49 k-points, 10 steps) and 1.8 h (96 atoms, 20 k-points, 16 steps) on 16 vCPUs (AMD EPYC).", "r²SCAN single point, 4 runs: from 9 s (12 atoms, 1,400 k-points) to 12 min (96 atoms, 40 k-points, cell with vacuum) on 16 vCPUs (AMD EPYC), summing to 16 min.", "Together these used 39 vCPU-hours.", "These runs were for 2 cuts of its faces together."]}}